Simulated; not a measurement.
{"formula": "C4H2F2N2O3", "space_group": "P2_12_12_1", "property": "relaxed structure and formation energy", "method": {"name": "r²SCAN+rVV10", "program": "dft", "known_error": "On molecular and organic crystals with hydrogen in our tests, none with a Hubbard U, it put 14 formation energies 0.1 eV per atom below their measured enthalpies, and made volumes 5% too small, on average."}, "notes": ["The hull is built from a list of measured and predicted phases of these elements, in the same method. Most of those were relaxed by a learned potential and then loosely by DFT, which in a few left the potential's cell as it was.", "The cohesive energy is relative to free atoms, and not to free molecules.", "An organic compound can lie far above the hull and still keep, since its bonds change only over high barriers.", "The groups are judged by their atoms' distances, and leave out bonds to metals.", "A label such as C1 counts that element's sites, in the structure's order.", "The formation energy is relative to graphite, H₂ molecules, O₂ molecules, N₂ molecules and F₂ molecules.", "Our list of phases has no other structure of this formula, so none was compared.", "In a crystal of molecules, the gap in r²SCAN+rVV10 was typically 35 to 45% narrower than by G₀W₀ in our tests."], "values": {"formation_energy_eV_per_atom": -0.859, "energy_above_hull_meV_per_atom": 155, "cohesive_energy_eV_per_atom": 5.12, "band_gap_eV": 3.69, "gap_is_direct": false, "least_direct_gap_eV": 3.71, "density_g_per_cm3": 2.04, "volume_Å3_per_atom": 10.25, "magnetic_order": "none", "covalent_groups_of_non_metals_per_formula_unit": {"C4H2F2N2O3": 1}, "dimensions_of_bonding": 0, "is_polar": false, "nearest_neighbours_Å": {"H–N": 1.02, "C–O": 1.21, "C–F": 1.34}, "neighbours": {"C1 and C3": "1 O at 1.21 Å, 1 N at 1.36 Å (O–C–N 124 to 125°) and 1 C at 1.53 Å", "C2": "2 F at 1.34 and 1.37 Å (107° apart) and 2 C at 1.53 Å", "C4": "1 O at 1.21 Å and 2 N at 1.38 and 1.39 Å", "H1 and H2": "1 N at 1.02 Å, facing 1 O at 2.01 to 2.10 Å (N–H···O 132 to 137°)", "O1, O2 and O3": "1 C at 1.21 Å", "N1 and N2": "1 H at 1.02 Å and 2 C at 1.36 to 1.39 Å (C–N–C 127°)", "F1 and F2": "1 C at 1.34 to 1.37 Å"}, "lowest_mixture_of_other_formulas": [{"formula": "CO2", "space_group": "Pa-3", "share_of_atoms": 0.346, "formation_energy_eV_per_atom": -1.384, "structure_is_from": "the Materials Project"}, {"formula": "NH4(HF)3F", "space_group": "R3c", "share_of_atoms": 0.264, "formation_energy_eV_per_atom": -1.365, "structure_is_from": "the Materials Project"}, {"formula": "C", "share_of_atoms": 0.176}, {"formula": "N2", "space_group": "P4_2/mnm", "share_of_atoms": 0.132, "formation_energy_eV_per_atom": -0.047, "structure_is_from": "the Materials Project"}, {"formula": "CF4", "space_group": "C2/c", "share_of_atoms": 0.082, "formation_energy_eV_per_atom": -2.036, "structure_is_from": "the Materials Project"}], "energy_above_that_mixture_meV_per_atom": 155}, "measured": ["Measured at 294 K: a = 6.603 Å, b = 7.718 Å and c = 11.260 Å (Acta Crystallographica C, 1994; COD 2009998). The relaxed volume is 7.1% smaller. In the measured cell, the relaxed fractional coordinates put every atom but H within 0.12 Å of its measured place, and every H within 0.23 Å. A measured place of H is often rough, above all where it was found with X-rays, which hardly see H and put it too near the atom that it is bonded to.", "Measured: volume 11.04 Å³/atom (294 K, diffraction)."], "structure": {"cell": {"a": 6.437, "b": 7.722, "c": 10.728}, "sites": [["C", "4a", 0.001, 0.1627, 0.0757], ["C", "4a", 0.1514, 0.2028, 0.1825], ["C", "4a", 0.1519, 0.9079, 0.6893], ["C", "4a", 0.1786, 0.884, 0.0507], ["H", "4a", 0.0494, 0.1512, 0.6444], ["H", "4a", 0.0961, 0.454, 0.5281], ["O", "4a", 0.0025, 0.8622, 0.7497], ["O", "4a", 0.1317, 0.7661, 0.454], ["O", "4a", 0.1827, 0.7427, 0.0012], ["N", "4a", 0.019, 1.0001, 0.0281], ["N", "4a", 0.1668, 0.0638, 0.6315], ["F", "4a", 0.0425, 0.1667, 0.2893], ["F", "4a", 0.1996, 0.3712, 0.1851]], "relaxed_in": "r²SCAN+rVV10", "before_relaxation": {"source": "a measured one from the Crystallography Open Database", "space_group": "P2_12_12_1", "cell": {"a": 6.603, "b": 7.718, "c": 11.26}, "sites": [["C", "4a", 0.0084, 0.1613, 0.0781], ["C", "4a", 0.1549, 0.2023, 0.179], ["C", "4a", 0.1551, 0.9094, 0.6881], ["C", "4a", 0.1844, 0.8823, 0.0538], ["H", "4a", 0.0661, 0.141, 0.6367], ["H", "4a", 0.068, 0.4661, 0.5198], ["O", "4a", 0.0119, 0.8653, 0.7472], ["O", "4a", 0.1196, 0.7653, 0.452], ["O", "4a", 0.1883, 0.7414, 0.0068], ["N", "4a", 0.0286, 0.9968, 0.0326], ["N", "4a", 0.1691, 0.065, 0.6307], ["F", "4a", 0.0504, 0.1731, 0.2811], ["F", "4a", 0.2045, 0.3684, 0.1796]]}}, "notes_on_the_results": {"notes": ["DFT reaches this structure both by itself and after a learned potential has taken the relaxation's first steps. No distortion of lower symmetry was looked for, except any that an order of spins or orbitals brings, so the crystal may be unstable against one.", "Its volume ends 7% smaller than in the measured structure from which it began. The calculation leaves out thermal and zero-point expansion.", "The strongest bonds, judged by their lengths, form separate C₄H₂O₃N₂F₂ groups, and the shortest contact between those is H–O at 2.01 Å. Between atoms other than H it is O–F at 2.74 Å.", "The relaxed crystal is itself among the listed phases, and the Materials Project or the COD lists a sample in its space group.", "No moments survive from a start with parallel spins.", "The band gap is indirect, from Γ to a point near k = (0, 0.33, 0). At their nearest, the two edges' k-points lie 0.27 Å⁻¹ apart. The least direct gap lies at Γ. Here k is in the reciprocal axes of the conventional cell."]}, "run_times": {"relaxation_and_ground_state": ["The learned potential PET-MAD, first guess at the structure, which DFT may not use (52 atoms): 34 s on 4 vCPUs (AMD EPYC).", "r²SCAN+rVV10 single point, 2 runs (52 atoms, 18 k-points, spin-polarised): 42 to 47 s each on 16 vCPUs (AMD EPYC).", "r²SCAN+rVV10 relaxation, 5 runs (52 atoms): from 50 s (18 k-points, 4 steps) to 5.8 min (18 k-points, 23 steps) on 16 vCPUs (Intel Xeon), summing to 13 min.", "r²SCAN+rVV10 single point with band energies, 2 runs (52 atoms, 24 k-points): 50 s (bands at 22 k-points) and 57 s (bands at 42 k-points) on 16 vCPUs (AMD EPYC).", "Together these used 4.3 vCPU-hours."]}}